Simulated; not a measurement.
{"formula": "CaSn2O4", "space_group": "Imma", "property": "quasiparticle band gap", "method": {"name": "G₀W₀ from r²SCAN, without phonons or spin–orbit coupling, but for the values that name the coupling", "program": "dft", "known_error": "In our tests on 25 oxides such as SnO₂, CaO and LaAlO₃, G₀W₀ from r²SCAN missed 12 measured band gaps by 0.4 eV on average, either way, and lay 0.3 above 13 edges of absorption."}, "notes": ["For the gap with spin–orbit coupling, each band edge is moved as the coupling moves it in r²SCAN.", "Excitons absorb light below this gap: by some tens of meV in a covalent semiconductor, by up to several tenths of an eV in an oxide, and by 1 to 4 eV where molecular ions or separate groups, such as NO₂⁻ or VO₄³⁻, hold them.", "The DFT code gives the quasiparticle levels, and our own scripts extrapolate them in plane waves and k-points and interpolate them onto a denser mesh of k-points.", "Coordinates of k are in the reciprocal axes of the conventional cell."], "caution": "The crystal's structure or ground state is in some doubt; see the notes after the results.", "structure": {"cell": {"a": 6.241, "b": 7.549, "c": 9.138}, "sites": [["Ca", "4a", 0, 0, 0], ["Sn", "4c", 0.25, 0.25, 0.25], ["Sn", "4e", 0, 0.25, 0.6297], ["O", "8h", 0, 0.0687, 0.2475], ["O", "8i", 0.2452, 0.25, 0.0195]], "relaxed_in": "r²SCAN", "starting_structure": "a calculated one from the Alexandria database"}, "values": {"band_gap_eV": 3.0, "gap_type": "indirect", "valence_top_at": "near k = (0, 0.6, 0)", "conduction_bottom_at": "Γ", "least_direct_gap_eV": 3.18, "least_direct_gap_at": "zone-boundary point k = (0, 0.5, 0.5)", "numerical_error_eV": 0.09, "quasiparticle_weight_at_valence_top": 0.78, "quasiparticle_weight_at_conduction_bottom": 0.81, "gap_between_the_same_states_in_r²SCAN_eV": 1.84, "gap_between_the_same_states_with_bare_exchange_eV": 7.9, "band_gap_with_spin_orbit_eV": 2.99, "least_direct_gap_with_spin_orbit_eV": 3.17}, "ground_state": {"method": "r²SCAN", "program": "dft", "energy_above_hull_meV_per_atom": 119, "band_gap_eV": 1.84, "band_gap_with_spin_orbit_eV": 1.83, "magnetic_order": "none"}, "notes_on_the_results": {"notes": ["On 36 k-points, with the screening and the empty bands cut off at 100 eV, G₀W₀'s gap is an unconverged 2.59 eV. Extrapolating the mesh, from 16 and 36 points, changes that by −0.01 eV. Extrapolating the basis, by runs with harder PAW files and cutoffs of up to 260 eV on a coarser mesh, and by a remainder that is fitted to higher cutoffs in small cells, changes it by +0.42 eV. An edge lies between the mesh's points, where the correction is interpolated. The numerical error is about ±0.09 eV, mostly from the basis.", "Spin–orbit coupling changes r²SCAN's gap by under 0.02 eV.", "The remaining notes are on the crystal's structure and ground state.", "Learned potentials relaxed some other structures of this formula and put them higher, and DFT didn't calculate them, so one may still be lower."]}, "run_times": {"this_property": ["G₀W₀@r²SCAN quasiparticle energies with their ground state, 4 runs (14 atoms): from 10 s (3 k-points, 551 bands, 100 eV screening cutoff) to 30 s (3 k-points, 1,114 bands, 165 eV screening cutoff) on 4 vCPUs (AMD EPYC), summing to 83 s.", "G₀W₀@r²SCAN quasiparticle energies with their ground state, 2 runs (14 atoms): 16 s (36 k-points, 551 bands, 100 eV screening cutoff) and 24 s (3 k-points, 2,127 bands, 260 eV screening cutoff) on 16 vCPUs (AMD EPYC).", "r²SCAN single point with band energies, 2 runs (14 atoms, 45 k-points): 5 s (bands at 10 k-points) and 5 s (bands at 3 k-points) on 4 vCPUs.", "r²SCAN+SOC single point with band energies (14 atoms, 45 k-points, with a search for the band edges over many further k-points): 33 s on 4 vCPUs (AMD EPYC).", "Together these used 19 vCPU-minutes."]}}